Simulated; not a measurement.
{"formula": "Ni2IrTe6", "space_group": "C2/m", "property": "optical response and colour of a metal", "method": {"name": "r²SCAN+rVV10", "program": "dft", "known_error": "In our tests on 21 metals, its reflectance near 633 nm missed the measured one by 4 percentage points in the median, but by 19 to 28 in copper, TiN and AuAl₂, and in an earlier test by 38 in VN."}, "notes": ["The spectrum is that of independent particles, without local fields or spin–orbit coupling. The free electrons' damping isn't calculated, but taken as 0.1 eV. The transitions between bands are smeared by 0.1 eV, and their lifetimes, which would smooth peaks and dips, are left out.", "A reflectance is a flat surface's at normal incidence, and the colour is that of its mirror reflection in daylight. They and ε are means over polarisations. The film is free-standing and has that mean ε, and the sunlight is AM1.5G. The sphere is far smaller than the wavelength, and a value for a range is a mean over photon energy.", "Local fields would change ε most for light polarised perpendicular to its layers.", "The lowest plasmon is taken as the first energy at which ε₁ rises through zero with an ε₂ under 2, or under 5 if that zero is sharp. The strongest peak of energy loss can lie far higher. Over 8 eV ε₁ often grazes zero, so the plasmon can be many eV wide, and another zero could have counted. Its energy hasn't been tested against measurement."], "values": {"unscreened_plasma_energy_of_free_electrons_eV": 3.35, "least_unscreened_plasma_energy_over_polarisations_eV": 2.67, "polarisation_of_plasmon_and_onset": "in the direction in which the crystal conducts best", "lowest_plasmon_eV": 18.94, "interband_onset_eV": null, "reflectance_percent": {"450 nm": 51, "550 nm": 58, "633 nm": 60, "650 nm": 60}, "permittivity_at_633_nm": {"ε1": -5.6, "ε2": 21}, "interband_ε2": {"0.5 eV": 69, "0.75 eV": 47, "1 eV": 38, "1.25 eV": 35, "1.5 eV": 30, "2 eV": 20, "3 eV": 9.8, "5 eV": 6.6}, "plasmonic_quality_−ε1/ε2_at_633_nm": 0.27, "colour_CIELAB": {"L*": 81, "a*": 0, "b*": 6, "C*": 6}, "sunlight_absorbed_by_an_opaque_piece_percent": 39, "daylight_through_a_10_nm_film_percent": 25, "width_of_hyperbolic_range_eV": 0.0, "absorption_of_a_small_sphere_in_water_um2_per_um3": {"400 to 700 nm": 19, "700 to 1350 nm": 4.3}, "mean_interband_ε2_from_800_to_2500_nm": 42}, "structure": {"cell": {"a": 20.226, "b": 3.906, "c": 5.317, "beta": 90.69}, "sites": [["Ni", "4i", 0.3321, 0, 0.0053], ["Ir", "2a", 0, 0, 0], ["Te", "4i", 0.1148, 0, 0.2378], ["Te", "4i", 0.2208, 0, 0.7606], ["Te", "4i", 0.4449, 0, 0.2605]], "relaxed_in": "r²SCAN+rVV10", "starting_structure": "a calculated one from the Alexandria database"}, "ground_state": {"method": "r²SCAN+rVV10", "program": "dft", "energy_above_hull_meV_per_atom": 3, "magnetic_order": "none"}, "notes_on_the_results": {"notes": ["The free electrons' plasma energy is 3.35 eV (3.6 at 14° from a, 3.6 along b and 2.7 at 13° from c). The plasmon is given for light polarised in the direction in which the crystal conducts best. That polarisation's ε₁ first rises through zero at 4.35 eV, but with an ε₂ of 5.8 that is too damped to count as a plasmon. The lowest zero that is sharp, or has little loss, is the plasmon at 18.94 eV.", "For light polarised in the direction in which the crystal conducts best, the ε₂ of the transitions between bands is already over 1 at 0.3 eV, the lowest energy that is looked at, so no onset is given. A clear window, in which it stays under 1 just above the plasmon, is looked for only where the plasmon lies under 5 eV.", "At 633 nm, depending on the polarisation, the reflectance runs from 58 to 62%, a contrast of 4 points.", "The absorption of a small sphere of it in water has no strong, clear peak between 0.5 and 5 eV, but rises to 64 μm² per μm³ by 5 eV. The sphere's plasmon needs ε₁ near −3.5 and a small ε₂.", "From 4.23 eV to 6.56 eV, ε₁ is negative for one polarisation and positive for another, and that is the widest of several such stretches. But to count as hyperbolic it has to be larger in size than ε₂ in both, and no such range is 0.05 eV wide. Within that stretch it comes nearest at 6.28 eV, where ε is −1.4 + 5.4i at 6° from c and 1.5 + 6.2i along b."]}, "run_times": {"this_property": ["r²SCAN+rVV10 single point with independent-particle optics (9 atoms, 336 k-points, 168-point k-mesh for the optics, 149 bands, k·p interpolation between the k-points): 42 s on 16 vCPUs (AMD EPYC)."]}}